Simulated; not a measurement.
{"formula": "Ti4FeZn3", "space_group": "P4/mmm", "property": "orbital make-up of the electronic states", "method": {"name": "r²SCAN, with Löwdin's projections of the states", "program": "our DFT code", "known_error": "In our tests on 61 crystals, our DFT code and VASP agreed within 0.05 eV on a centre and 1 point on a share nine times in ten, but another choice of orbitals often changes a share by 10 to 60% of itself, and typically moves a centre by 0.1 eV, or by 0.3 for an early metal's d and 0.7 for a metal's p."}, "notes": ["Our DFT code projects the states on free atoms' orbitals, made orthogonal by Löwdin's method, and our own script averages over energy, so counts and shares are approximate.", "A shell's centre is the mean energy of the middle 80% of its filled states, over all its element's atoms, and its marks are the means around their 10% and 90% points. Its count includes its share of the bonds, so a formally empty shell has one too.", "In our tests against measurement (in arXiv:1505.05245 and arXiv:2007.11150), r²SCAN put the d states of Zn and Cd 1.6 to 3.2 eV too high.", "Energies are from the Fermi level, and states are counted down to −12 eV, or −17 for Ti 3d and Zn 3d. A shell may have gaps between its marks, so its centre is a mean and needn't be a level. Weight in a distant band can pull a mark far out, and the centre too.", "Densities of states are of both spins, and are converged to about 5%, except beside narrow peaks and in dips. Those at the Fermi level are averaged over about 0.1 eV, so beside a steep edge they take in its tail.", "The rest of the states lies in shells that aren't named, such as most elements' outer s, or in no orbital, as between the atoms. Most metals' empty p shells aren't projected on, so their neighbours' counts and shares take in part of that weight.", "The remaining notes are on the crystal's structure and ground state.", "r²SCAN puts the magnetic metals Cr, Fe and Co too low in energy beside many of their compounds, so one that has been made can seem unstable, most of all where that element is among its competing phases.", "r²SCAN can give a metal moments that are too large, or that the real one lacks, and can choose the wrong order."], "structure": {"cell": {"a": 3.031, "c": 12.989}, "sites": [["Ti", "2g", 0, 0, 0.1099], ["Ti", "2g", 0, 0, 0.3682], ["Fe", "1c", 0.5, 0.5, 0], ["Zn", "1d", 0.5, 0.5, 0.5], ["Zn", "2h", 0.5, 0.5, 0.2383]], "relaxed_in": "r²SCAN", "starting_structure": "a calculated one from the Alexandria database"}, "values": {"filled_shells": {"Ti 3d": {"electrons_per_atom": 3.1, "centre_eV": -1.66, "lower_mark_eV": -4.2, "upper_mark_eV": -0.4}, "Fe 3d": {"electrons_per_atom": 6.9, "centre_eV": -2.12, "lower_mark_eV": -3.3, "upper_mark_eV": -0.8}, "Zn 3d": {"electrons_per_atom": 9.9, "centre_eV": -7.31, "lower_mark_eV": -7.5, "upper_mark_eV": -7.0}}, "states_at_the_fermi_level_per_eV_per_atom": 0.36, "mean_states_per_eV_per_atom_in_ranges_from_the_fermi_level": {"−1.5 to 0 eV": 0.87, "−0.3 to 0 eV": 0.59, "0 to 0.3 eV": 0.41, "0 to 1.5 eV": 0.93}, "shares_at_the_fermi_level_percent": {"Ti 3d": 72, "Fe 3d": 11, "Zn 3d": 1, "the rest": 16}, "states_at_the_fermi_level_per_eV_per_atom_of_its_element": {"Ti 3d": 0.52, "Fe 3d": 0.32, "Zn 3d": 0.008}}, "ground_state": {"method": "r²SCAN", "program": "our DFT code", "energy_above_hull_meV_per_atom": 18, "magnetic_order": "antiferromagnetic"}, "notes_on_the_results": {"notes": ["Within 1.5 eV of the Fermi level the density of states, per eV and atom and averaged over about 0.1 eV, is highest (1.39) at +1.20 eV. Within 1.5 eV of the Fermi level it is lowest (0.35) at +0.05 eV."]}, "run_times": {"this_property": ["Our DFT code, r²SCAN single point with density of states (16 atoms, 432 k-points, 1,452-point k-mesh for the density of states, spin-polarised): 33 s on 16 vCPUs (AMD EPYC)."]}}